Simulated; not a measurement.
{"formula": "Cs3Rb2IrO6", "space_group": "C2/m", "property": "magnetic ordering temperature, exchange couplings and magnons", "method": {"name": "r²SCAN linear response, with a classical Monte Carlo", "program": "The DFT code and UppASD 6.0.2"}, "notes": ["These values belong to the calculated collinear order, which may well not be the real one, and another order would have others.", "The spins are turned slightly, with all the electrons free to relax, and the energy is mapped on E = −Σ J e·e over pairs of unit vectors, so a positive J favours parallel spins.", "The Curie–Weiss temperature is much rougher than an ordering temperature, and can have the wrong sign where couplings compete.", "A coupling's neighbours are the number of such pairs that an atom of its first site has, on average.", "An element's sites are numbered as they come in the structure.", "The values leave out spin–orbit coupling.", "The remaining notes are on the crystal's structure and ground state.", "Without a U, r²SCAN can turn an insulating oxide or halide with moments into a metal.", "The magnetic orders were compared without spin–orbit coupling, which is strong on Ir, and can change which is lowest.", "r²SCAN can give a metal moments that are too large, or that the real one lacks, and can choose the wrong order."], "caution": "Some of these results are doubtful; see the notes after them.", "values": {"curie_temperature_K": 52, "mean_field_temperature_K": 78, "curie_weiss_temperature_K": 78, "model_keeps_the_order": true, "magnon_bandwidth_meV": 41, "spin_wave_stiffness_meV_Å2": 102, "exchange_stiffness_pJ_per_m": 0.33, "mean_spins_with_what_they_induce_μB": {"Ir": 2.0}, "chief_couplings": [{"pair": "Ir–Ir", "distance_Å": 6.71, "neighbours": 2, "J_meV": 2.31}, {"pair": "Ir–Ir", "distance_Å": 6.71, "neighbours": 4, "J_meV": 1.36}, {"pair": "Ir–Ir", "distance_Å": 6.75, "neighbours": 2, "J_meV": 0.25}, {"pair": "Ir–Ir", "distance_Å": 7.7, "neighbours": 2, "J_meV": 5.45}, {"pair": "Ir–Ir", "distance_Å": 8.63, "neighbours": 4, "J_meV": -0.17}, {"pair": "Ir–Ir", "distance_Å": 10.28, "neighbours": 4, "J_meV": -0.11}, {"pair": "Ir–Ir", "distance_Å": 15.41, "neighbours": 2, "J_meV": 0.56}]}, "structure": {"cell": {"a": 6.746, "b": 11.601, "c": 6.708, "beta": 110.13}, "sites": [["Cs", "2a", 0, 0, 0], ["Cs", "4g", 0, 0.3317, 0], ["Rb", "4h", 0, 0.167, 0.5], ["Ir", "2d", 0, 0.5, 0.5], ["O", "4i", 0.3269, 0, 0.681], ["O", "8j", 0.1772, 0.3834, 0.6744]], "relaxed_in": "r²SCAN", "starting_structure": "a calculated one from the Alexandria database"}, "ground_state": {"method": "r²SCAN", "program": "dft", "energy_above_hull_meV_per_atom": 9, "magnetic_order": "ferromagnetic", "kind_of_order_is_decided_in_this_method": false}, "notes_on_the_results": {"notes": ["An oxide or a halide without a gap is often a false metal, whose couplings can be far from the real crystal's.", "In this calculation it is a metal. The moments on O1 (0.20 μB) and O2 (0.12 μB) count as induced, and not as spins. Induced moments are by Hirshfeld's partitioning.", "All of one atom's couplings add up to: Ir +20.1 meV. The model fades them out between 12 and 24 Å, and each sum is of the faded ones, though the chief couplings are given whole.", "In the model this order is stable against every small turn, so no spiral, canting or other order lies lower.", "The magnons are from linear spin-wave theory without anisotropy. Their stiffness is the geometric mean of three principal values that run from 50 to 430 meV Å². The higher magnons would be broadened by the electrons' spin flips.", "The response is on a k-mesh of 448 points, with a smearing of 0.1 eV.", "A metal's distant couplings converge slowly. In our test on 142 metals of up to 16 atoms, by the force theorem, a k-mesh 1.5 times as fine, with the couplings faded out by 36 Å, changed the mean-field temperature by a median 1%. It changed those stiffnesses and magnon speeds that we would give as values by a median 3%, and one in ten by over 14%, and it reversed the order's stability against small turns in 9 of the metals.", "The remaining notes are on the crystal's structure and ground state.", "The magnetic order is undecided, since the lowest states are too close to rank with confidence."]}, "run_times": {"this_property": ["r²SCAN single point (12 atoms, 4×4×4 k-mesh, spin-polarised, light settings): 32 s on 4 vCPUs (Intel Xeon).", "r²SCAN single point with exchange couplings (12 atoms, 448 k-points, spin-polarised): 16 min on 8 vCPUs (Intel Xeon).", "UppASD, classical Heisenberg Monte Carlo temperature scan with the model's ground state and spin waves (1 spin and 117 couplings per cell, supercells of some thousands of spins): 2.6 min on 2 vCPUs (AMD EPYC).", "Together these used 2.3 vCPU-hours."]}}